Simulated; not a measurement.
{"formula": "Ti4IrZn", "space_group": "P4/mmm", "property": "optical response and colour of a metal", "method": {"name": "r²SCAN", "program": "dft", "known_error": "In our tests on 21 metals, its reflectance near 633 nm missed the measured one by 4 percentage points in the median, but by 19 to 28 in copper, TiN and AuAl₂, and in an earlier test by 38 in VN."}, "notes": ["The spectrum is that of independent particles, without local fields or spin–orbit coupling. The free electrons' damping isn't calculated, but taken as 0.1 eV. The transitions between bands are smeared by 0.1 eV, and their lifetimes, which would smooth peaks and dips, are left out.", "A reflectance is a flat surface's at normal incidence, and the colour is that of its mirror reflection in daylight. They and ε are means over polarisations. The film is free-standing and has that mean ε, and the sunlight is AM1.5G. The sphere is far smaller than the wavelength, and a value for a range is a mean over photon energy.", "The lowest plasmon is taken as the first energy at which ε₁ rises through zero with an ε₂ under 2, or under 5 if that zero is sharp. The strongest peak of energy loss can lie far higher. Over 8 eV ε₁ often grazes zero, so the plasmon can be many eV wide, and another zero could have counted. Its energy hasn't been tested against measurement."], "values": {"unscreened_plasma_energy_of_free_electrons_eV": 3.6, "least_unscreened_plasma_energy_over_polarisations_eV": 2.31, "polarisation_of_plasmon_and_onset": "across c", "lowest_plasmon_eV": 14.81, "interband_onset_eV": null, "reflectance_percent": {"450 nm": 54, "550 nm": 59, "633 nm": 60, "650 nm": 60}, "permittivity_at_633_nm": {"ε1": 3.2, "ε2": 32}, "interband_ε2": {"0.5 eV": 23, "0.75 eV": 32, "1 eV": 31, "1.25 eV": 32, "1.5 eV": 31, "2 eV": 32, "3 eV": 14, "5 eV": 9.2}, "colour_CIELAB": {"L*": 81, "a*": 0, "b*": 4, "C*": 4}, "sunlight_absorbed_by_an_opaque_piece_percent": 43, "daylight_through_a_10_nm_film_percent": 17, "width_of_hyperbolic_range_eV": 0.0, "absorption_of_a_small_sphere_in_water_um2_per_um3": {"400 to 700 nm": 13, "700 to 1350 nm": 3.6}, "mean_interband_ε2_from_800_to_2500_nm": 30}, "structure": {"cell": {"a": 3.049, "c": 10.137}, "sites": [["Ti", "2g", 0, 0, 0.332], ["Ti", "2h", 0.5, 0.5, 0.1577], ["Ir", "1a", 0, 0, 0], ["Zn", "1d", 0.5, 0.5, 0.5]], "relaxed_in": "r²SCAN", "starting_structure": "a calculated one from the Open Quantum Materials Database"}, "ground_state": {"method": "r²SCAN", "program": "dft", "energy_above_hull_meV_per_atom": 19, "magnetic_order": "none"}, "notes_on_the_results": {"notes": ["The free electrons' plasma energy is 3.60 eV (4.1 across c and 2.3 along c). The plasmon is given for light polarised across c, where the crystal conducts best. That polarisation's ε₁ first rises through zero at 0.65 eV, but with an ε₂ of 31 that is too damped to count as a plasmon. The lowest zero that is sharp, or has little loss, is the plasmon at 14.81 eV.", "Up to 8 eV, the mean ε₂ of the transitions between bands has local peaks of 33 at 1.8 eV and 19 at 3.8 eV. For light polarised across c, the ε₂ of the transitions between bands is already over 1 at 0.3 eV, the lowest energy that is looked at, so no onset is given. A clear window, in which it stays under 1 just above the plasmon, is looked for only where the plasmon lies under 5 eV.", "Between 0.5 and 5 eV, a small sphere of it in water absorbs with its most prominent peak at 3.16 eV, where its cross-section for each volume is 22 μm² per μm³ and ε is 0.84 + 13i for the polarisation that absorbs most. By 5 eV that cross-section has risen further, to 58. The sphere's plasmon needs ε₁ near −3.5 and a small ε₂.", "From 2.28 eV to 2.65 eV, ε₁ is negative for one polarisation and positive for another, and that is the widest of several such stretches. But to count as hyperbolic it has to be larger in size than ε₂ in both, and no such range is 0.05 eV wide. Within that stretch it comes nearest at 2.44 eV, where ε is −3.5 + 23i across c and 2.4 + 20i along c."]}, "run_times": {"this_property": ["r²SCAN single point with independent-particle optics (6 atoms, 588 k-points, 147-point k-mesh for the optics, 94 bands, k·p interpolation between the k-points): 49 s on 4 vCPUs (AMD EPYC)."]}}